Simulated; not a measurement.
{"fragment": "CH2OH", "formula": "CH3O", "face": "Al₃Ta(110)", "about": "Part of a network of reactions for the thermal atomic layer deposition of Al3Ta on itself. The slab was cut from the crystal at rev-vdW-DF2's lattice (a = 3.846, c = 8.550 Å), and is 8.1 Å thick, with its lowest 57% of atoms held and Al outermost. In rev-vdW-DF2 it had the lowest surface energy of 23 endings of 9 low-index faces that aren't polar, each in its smallest cell, at chemical potentials midway between those of the film's equilibria with its two neighbouring solids. In rev-vdW-DF2's tests of this slab with Cl, CO and an adatom, a finer k-mesh than the energies' moved an energy of adsorption by up to 0.01 eV (0.7%), a wider cell (where the site was the same) by 0.01 eV (0.6%), and more held layers by 0.04 eV (2.3%), where the percentages are of those energies' mean size.", "method": "Plane-wave PAW DFT. rev-vdW-DF2 made the structures and vibrations, from starts that learned potentials proposed, and r²SCAN+rVV10, optB88-vdW and RPBE are single points on those structures. optB88-vdW is close kin to rev-vdW-DF2, so their agreement shows little, and RPBE has no dispersion, so it binds large fragments too weakly. A star marks what is adsorbed. Each fragment is alone in its cell on a clean face, where a film that grows is crowded and rough. Energies are electronic, with no zero-point energy unless they say so. The slab is Al66Ta18, with its lowest 48 atoms held, in a cell of 1.40 nm² by 25 Å, with a dipole correction. Its k-mesh is 2×2 shifted for structures and 3×3 for energies, which are extrapolated from a Gaussian smearing of 0.2 eV. Each energy had a search for lower electronic states. rev-vdW-DF2's also tested for a magnet, and the other methods have spin only where it found one. Free molecules and solids were relaxed in rev-vdW-DF2 too, in cells and meshes of their own, and each method has one cutoff for them and the slab. Atoms count as bonded within 1.22 times the sum of their covalent radii plus 0.1 Å, and hollows of different stacking aren't told apart. Wavenumbers are with the slab held still, so by the reduced mass the stretch of a bond to one of its atoms is too low, by up to about half where that atom is much the lighter.", "search": "The learned potential PET-MAD relaxed 40 starts, which were made by docking it at random sites. It then tried 16 changes to the lowest. Another learned potential relaxed 96 more starts. DFT relaxed 2 of the proposed structures.", "known_errors": ["Against 9 binding energies of H, O and small molecules on Ru, Rh and Ir, derived from measurements, the mean absolute error was 0.33 eV (29% of the mean size) in rev-vdW-DF2, 0.49 (43%) in r²SCAN+rVV10, 0.33 (29%) in optB88-vdW and 0.29 (25%) in RPBE. In rev-vdW-DF2, all of them were too strong. RPBE's error is mostly that of NH₃ and two alkanes, which it binds too weakly or not at all. In rev-vdW-DF2, 7 differences between them of over 0.2 eV (0.61 on average) were 25% off, and 100% had the right sign. So rev-vdW-DF2 missed our pass mark (0.2 eV and 25%, with differences under 50% off and 85% right in sign). Trends between faces are barely tested. No measured case had a halogen, a precursor or a large ligand, or was on Mo or a compound.", "A random 75 early fragments were searched again, about three times as hard and from another seed. In rev-vdW-DF2 that found a state over 0.1 eV lower (3% of a mean formation energy) in 6 of them, by at most 0.8 eV. The larger ones among them had had about 50 to 65 starts on PET-MAD, where later ones have 112."], "first_starts_that_became_something_else_on_PET-MAD": {"CH2* + OH*": 2}, "formation_energy_eV": {"reaction": "CH4(g) + H2O(g) → CH2OH* + 1.5 H2(g)", "rev-vdW-DF2": 0.76, "r²SCAN+rVV10": 0.84, "optB88-vdW": 0.67, "RPBE": 1.35, "range": "0.68 eV, 75% of their mean size (0.17 eV without RPBE)", "signs": "agree"}, "in_rev-vdW-DF2": {"bonded": "C to 1 Al; O to 1 Al", "bonds_to_the_slab_Å": {"C1–Al(s)": [2.05], "O4–Al(s)": [1.94]}, "own_bonds_Å": {"C1–H2": 1.1, "C1–H3": 1.1, "C1–O4": 1.51, "O4–H5": 0.98}, "bader_charge_e": -0.86, "bader_charges_e": {"C1": -0.24, "H2": 0.01, "H3": 0.01, "O4": -1.21, "H5": 0.57}, "work_function_eV": {"clean": 4.01, "with_it": 3.73}, "largest_move_of_a_slab_atom_Å": 0.19, "poses_and_their_eV_above_it_on_the_structures_mesh": [["C to 1 Al; O to 1 Al", 0.0], ["C to 1 Al; O to 1 Al", 0.06]], "structure_Å": "C1 0.00 0.00 2.07; H2 0.17 1.03 2.42; H3 0.33 -0.71 2.85; O4 -1.50 -0.18 1.95; H5 -1.98 0.43 2.53; Al(s) 0.76 -0.29 0.19; Al(s) -2.02 -0.32 0.08"}, "run_times": ["a search for a fragment's poses with the learned potential PET-MAD (89 atoms): 456 s on 16 vCPUs (Intel Xeon).", "relaxations with a learned potential, and not DFT (89 atoms): 25 s on one shared H100.", "rev-vdW-DF2 relaxation of a slab, 3 runs (84 to 89 atoms): 35 to 80 s each on 16 vCPUs (AMD EPYC).", "rev-vdW-DF2 single point on a slab, with a search for lower electronic states, 3 runs (84 to 89 atoms): 18 to 249 s each on 16 vCPUs (AMD EPYC).", "r²SCAN+rVV10 single point on a slab, with a search for lower electronic states, 2 runs (84 to 89 atoms): 126 to 1,145 s each on 16 vCPUs (AMD EPYC, Intel Xeon).", "optB88-vdW single point on a slab, with a search for lower electronic states, 2 runs (84 to 89 atoms): 29 to 51 s each on 16 vCPUs (AMD EPYC).", "RPBE single point on a slab, with a search for lower electronic states, 2 runs (84 to 89 atoms): 28 to 40 s each on 16 vCPUs (AMD EPYC).", "rev-vdW-DF2 force constants of an adsorbate by finite differences in the DFT code (89 atoms): 667 s on 16 vCPUs (Intel Xeon)."]}